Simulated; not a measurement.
{"formula": "YMgAl", "space_group": "P-62m", "property": "Seebeck coefficient against doping and temperature", "of": {"carriers": "electrons"}, "method": {"name": "Boltzmann equation at a constant relaxation time, on r²SCAN's bands with spin–orbit coupling", "program": "The DFT code and BoltzTraP2 26.3.1", "known_error": "In our tests on six undoped semimetals at 300 K, it had the wrong sign in four, and missed the measured coefficients by 9 to 177 μV/K. In later tests with the DFT code on ScAs and WSi₂, whose bands overlap by over 1 eV, it had the right signs, and missed their small coefficients by up to 7 μV/K. Our only test on a doped crystal whose bands overlap by over 0.1 eV in r²SCAN was Cu₃SbSe₄, which is really a semiconductor, and there it missed measured coefficients by up to 340 μV/K."}, "notes": ["Each mass is that of one parabolic band with as many electrons and the same conductivity or Seebeck coefficient. Those are of the electrons alone, and count the undoped crystal's own among them.", "The values without an axis are for grains of all orientations side by side.", "While one sign of carrier conducts, the coefficient depends on how the relaxation time changes with energy, and not on its length. The second set of values has scattering in proportion to the density of states, which in doped crystals missed measurements by more, nearly always falling short, and sometimes had the wrong sign. Among undoped semimetals it had the measured sign in CoSi, NbP, NbAs, TaAs and ScAs, but on r²SCAN's bands not in Fe₂VAl.", "Doping only moves the Fermi level in the static crystal's bands, which is crude at 10²¹ per cm³. Phonon drag and polarons are left out, and whether the crystal can be so doped or so heated isn't calculated."], "caution": "Some of these results are doubtful; see the notes after them.", "values": {"net_doping_per_cm3": [1e+18, 1e+19, 1e+20, 1e+21], "seebeck_coefficient_microvolt_per_K": {"300 K": [-17, -17, -18, -22], "600 K": [-26, -27, -29, -38], "900 K": [-24, -25, -28, -44]}, "seebeck_coefficient_with_scattering_by_density_of_states_microvolt_per_K": {"300 K": [13, 13, 14, 17], "600 K": [12, 12, 14, 20], "900 K": [6, 6, 8, 18]}, "seebeck_coefficient_by_axis_microvolt_per_K": {"a": {"300 K": [-14, -14, -17, -40], "600 K": [-24, -25, -30, -61], "900 K": [-24, -25, -30, -64]}, "c": {"300 K": [-19, -19, -19, -6], "600 K": [-28, -28, -28, -17], "900 K": [-24, -24, -25, -24]}}, "conductivity_over_relaxation_time_1e18_per_ohm_m_s": {"300 K": [67, 67, 69, 90], "600 K": [69, 69, 70, 89], "900 K": [74, 74, 75, 90]}, "conductivity_over_relaxation_time_by_axis_1e18_per_ohm_m_s": {"a": {"300 K": [42, 42, 44, 61], "600 K": [46, 47, 48, 65], "900 K": [54, 54, 55, 69]}, "c": {"300 K": [120, 120, 120, 150], "600 K": [110, 110, 120, 140], "900 K": [110, 110, 120, 130]}}, "undoped_seebeck_coefficient_microvolt_per_K": {"300 K": -17, "600 K": -26, "900 K": -24}, "undoped_seebeck_coefficient_with_scattering_by_density_of_states_microvolt_per_K": {"300 K": 13, "600 K": 12, "900 K": 6}, "undoped_seebeck_coefficient_by_axis_microvolt_per_K": {"a": {"300 K": -14, "600 K": -24, "900 K": -24}, "c": {"300 K": -19, "600 K": -28, "900 K": -24}}, "undoped_conductivity_over_relaxation_time_1e18_per_ohm_m_s": {"300 K": 67, "600 K": 69, "900 K": 74}, "undoped_conductivity_over_relaxation_time_by_axis_1e18_per_ohm_m_s": {"a": {"300 K": 42, "600 K": 46, "900 K": 54}, "c": {"300 K": 110, "600 K": 110, "900 K": 110}}, "undoped_carriers_of_each_sign_per_cm3": {"300 K": 4.1e+20, "600 K": 4.8e+20, "900 K": 6.1e+20}, "fermi_level_above_the_conduction_band_bottom_eV": {"300 K": [0.2, 0.2, 0.22, 0.31], "600 K": [0.19, 0.19, 0.2, 0.3], "900 K": [0.18, 0.18, 0.19, 0.28]}, "conductivity_mass_in_electron_masses": {"300 K": [0.3, 0.3, 0.32, 0.49], "600 K": [0.35, 0.36, 0.37, 0.52], "900 K": [0.44, 0.44, 0.45, 0.57]}, "seebeck_mass_in_electron_masses": {"300 K": [0.87, 0.87, 0.93, 1.4], "600 K": [0.98, 0.98, 1.0, 1.3], "900 K": [1.1, 1.1, 1.1, 1.3]}, "highest_power_factor_over_relaxation_time_1e10_W_per_m_K2_s": {"300 K": 4.2, "600 K": 13, "900 K": 18}, "doping_at_that_power_factor_per_cm3": {"300 K": 1e+21, "600 K": 1e+21, "900 K": 1e+21}, "seebeck_coefficient_at_that_power_factor_microvolt_per_K": {"300 K": -22, "600 K": -38, "900 K": -44}, "overlap_of_these_bands_eV": 0.74}, "structure": {"cell": {"a": 7.361, "c": 4.551}, "sites": [["Y", "3f", 0.4332, 0, 0], ["Mg", "3g", 0.7591, 0, 0.5], ["Al", "1a", 0, 0, 0], ["Al", "2d", "1/3", "2/3", 0.5]], "relaxed_in": "r²SCAN", "starting_structure": "a calculated one from the Materials Project"}, "ground_state": {"method": "r²SCAN", "program": "dft", "energy_above_hull_meV_per_atom": 0, "magnetic_order": "none"}, "notes_on_the_results": {"notes": ["The undoped crystal's own electrons and holes change the coefficient by 10 μV/K or more up to 10²¹ per cm³ at 300 K, up to 10²¹ at 600 K and up to 10²¹ at 900 K, and the second set's often at heavier doping and lower temperature too. Those values hang on the overlap, and on giving electrons and holes the same relaxation time. r²SCAN can close a real gap. HSE06 gives these bands no gap.", "The bands have an overlap of 0.74 eV, against an overlap of 0.73 eV without spin–orbit coupling. A narrow gap or an overlap can change much with the method, and these results with it.", "Within 0.3 eV of their bottom, the conduction bands have minima at a point near k = (0.23, 0.22, 0) (6 valleys), at A (one valley, 0.10 eV higher), at A (one valley, 0.12 eV higher) and at a point near k = (0.5, 0, 0.26) (6 valleys, 0.20 eV higher). Here k is in the reciprocal axes of the conventional cell. Valleys with a barrier of under 15 meV between them count as one.", "BoltzTraP2 interpolated the bands from 617 k-points that symmetry leaves distinct, and misses further points in and around the overlap by about 2 meV.", "If the real crystal has a gap, even HSE06 may leave it too narrow or closed, since the structure was relaxed without one, which can move the bonds that set it.", "The undoped values hang on the overlap, and the coefficient above all on the assumption that electrons and holes have the same relaxation time. At 300, 600 and 900 K the two sets disagree even in its sign, so the bands alone don't settle it.", "The highest power factor is sought among the dopings of 10¹⁷ to 10²¹ per cm³ that give the coefficient the carriers' own sign, and leave the Fermi level within 0.5 eV of the overlap. At 300, 600 and 900 K it is still rising at one of those limits. At 300, 600 and 900 K its coefficient is under 100 μV/K in size, so the carriers' own conduction of heat would leave a poor thermoelectric.", "The remaining notes are on the crystal's structure and ground state.", "Learned potentials relaxed some other structures of this formula and put them higher, and DFT didn't calculate them, so one may still be lower."]}, "run_times": {"this_property": ["r²SCAN+SOC single point with band energies, 4 runs (9 atoms, 324 k-points): from 13 s (bands at 25 k-points) to 52 s (bands at 242 k-points) on 16 vCPUs (AMD EPYC), summing to 2.2 min.", "BoltzTraP2, band interpolation and Boltzmann transport (9 atoms, 26 bands, 617 irreducible k-points): 23 s on 4 vCPUs (AMD EPYC).", "BoltzTraP2, band interpolation and search for valleys (9 atoms, 26 bands, 617 irreducible k-points): 15 s on 4 vCPUs (AMD EPYC).", "Together these used 39 vCPU-minutes."]}}